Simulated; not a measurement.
{"formula": "CuCr3(PO4)4", "space_group": "Pm", "property": "refractive index and optical absorption", "method": {"name": "r²SCAN+U by independent particles, moved to HSE06's gap, without excitons, local fields, phonons or spin–orbit coupling", "program": "dft"}, "notes": ["Those differ slightly, which adds to the error of any difference between the runs, and can by itself fail a check.", "HSE06 can hold up moments and open a false gap in a compound that is really a metal, as many with one d electron or a mixed valence are.", "Coordinates of k are in the reciprocal axes of the conventional cell.", "The remaining notes are on the crystal's structure and ground state.", "r²SCAN binds monovalent Cu in oxides too weakly against divalent Cu and the metal, by about 0.1 eV for each Cu atom in our test against measurement. So it makes Cu₂O unstable against CuO and Cu, though the real one is stable.", "r²SCAN+U can choose the wrong magnetic order, or give one to a crystal that really has none."], "caution": "Some of these results are doubtful; see the notes after them.", "values": {"refractive_index_at_589_nm": null, "onset_of_direct_absorption_at_1_per_μm_eV": null}, "structure": {"cell": {"a": 4.689, "b": 5.628, "c": 9.693, "beta": 90.45}, "sites": [["Cu", "1a", -0.0637, 0, 0.0265], ["Cr", "1a", 0.3207, 0, 0.5295], ["Cr", "1b", 0.4288, 0.5, 0.0697], ["Cr", "1b", 0.8196, 0.5, 0.5683], ["P", "1a", 0.4801, 0, 0.2101], ["P", "1a", 0.7611, 0, 0.7131], ["P", "1b", 0.2545, 0.5, 0.3853], ["P", "1b", 0.9943, 0.5, 0.8884], ["O", "1a", 0.0781, 0, 0.6875], ["O", "1a", 0.1598, 0, 0.1898], ["O", "1a", 0.5475, 0, 0.3633], ["O", "1a", 0.6968, 0, 0.8648], ["O", "1b", 0.0512, 0.5, 0.7354], ["O", "1b", 0.1879, 0.5, 0.2328], ["O", "1b", 0.5724, 0.5, 0.4099], ["O", "1b", 0.6777, 0.5, 0.9148], ["O", "2c", 0.1021, 0.2891, 0.4632], ["O", "2c", 0.1549, 0.2906, 0.9636], ["O", "2c", 0.6293, 0.215, 0.1369], ["O", "2c", 0.6055, 0.2106, 0.6344]], "relaxed_in": "r²SCAN+U (U = 1 eV on Cr)", "starting_structure": "a calculated one from the Alexandria database"}, "ground_state": {"method": "r²SCAN+U", "program": "dft", "energy_above_hull_meV_per_atom": 41, "magnetic_order": "ferrimagnetic", "kind_of_order_is_decided_in_this_method": false}, "notes_on_the_results": {"notes": ["The unshifted direct gap is under 0.15 eV. The dipoles grow as one over that gap, and a shift doesn't shrink them, so the absorption near the edge can be far too high. So none of the figures in these notes is given as a value.", "Optical spectrum by independent particles, in the DFT code with r²SCAN+U, without excitons, local fields, phonons or spin–orbit coupling. Every transition is moved up by 0.52 eV, which makes the least direct gap 0.59 eV, as in HSE06. That is also its band gap.", "The transition across r²SCAN+U's least direct gap, at the zone-boundary point k = (0, 0.5, 0), is weak: its Kane energy 2|p|²/m is 0.02 eV, as a mean over polarisations. No transition at that point up to 3.0 eV higher has a mean Kane energy of 1 eV. But absorption is strong just above that gap, from transitions at other k-points, so this one doesn't describe the edge, which is given no Kane energy.", "Averaged over polarisations, absorption reaches 1 per μm (10⁴ cm⁻¹) at 0.59 eV, which is at the band gap of 0.59 eV, and 10 per μm at 0.66 eV. At 589 nm (2.10 eV) it is 9.4 per μm.", "Some polarisation reaches 1 per μm at 0.59 eV, and at 0.67 eV all of them do, a spread of 0.08 eV. The first polarisation lies along b and the last at 6° from c, 90° apart.", "Up to 8 eV, the mean ε₂ has peaks of 7.7 at 0.8 eV, 1.2 at 4.2 eV and 2.8 at 7.1 eV.", "With the ions held, the mean permittivity is 7.98 in the static limit, for a long-wave index of 2.83 and a birefringence of 0.560. At 589 nm the mean refractive index is 1.61 (1.27 along b, 1.66 at 17° from c and 1.84 at 17° from a), with a birefringence of 0.567. That photon's energy lies above the direct gap, so the index there is the real part of a complex one, and can change fast with the wavelength. The mean index doesn't rise from 656 nm to 486, where it is 1.87 and 1.71, so it has no Abbe number.", "Sunlight (AM1.5G) offers 62.9 mA/cm² above the band gap of 0.59 eV, of which a film 500 nm thick on a mirror, with no reflection at its front, absorbs 62.7. With only the radiative loss of a perfect absorber with that gap, the film's efficiency would be 18.5%.", "The shift exceeds the gap that it corrects, so the strength of the absorption near the edge is uncertain. In a magnet one shift for all transitions is crude, and those within an ion's own shell, which colour many such crystals, are missing.", "The remaining notes are on the crystal's structure and ground state.", "The magnetic order is undecided, since the lowest states are too close to rank with confidence.", "The crystal has moments on Cu, which has no U, and in our tests on such compounds so narrow a gap in r²SCAN+U was typically a seventh of HSE06's."], "on_the_method": {"known_error": "Our tests don't cover a spectrum that fails its checks."}}, "run_times": {"this_property": ["HSE06 single point with band energies, 2 runs (24 atoms, 30 k-points, spin-polarised): 98 s (bands at 5 k-points) and 2.4 min (bands at 9 k-points) on 16 vCPUs (AMD EPYC).", "PBEsol+U single point, 6 runs (24 atoms, 12 k-points, spin-polarised): 17 to 23 s each on 4 vCPUs (AMD EPYC), summing to 1.9 min.", "PBEsol+U search for the lowest filling of the orbitals (24 atoms, 12 k-points, spin-polarised, light settings): 33 s on 4 vCPUs (AMD EPYC).", "HSE06 single point with band energies (24 atoms, 30 k-points, bands at 9 k-points, spin-polarised): 6.3 min on 16 vCPUs (AMD EPYC).", "r²SCAN+U single point with independent-particle optics, 2 runs (24 atoms, 360 k-points, spin-polarised): 3.3 min (1 k-point for the optics, 43 empty bands) and 44 min (76 empty bands) on 16 vCPUs (AMD EPYC).", "Together these used 15 vCPU-hours."]}}